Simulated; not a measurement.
{"formula": "ScFeSi", "space_group": "Pnma", "property": "vacancy", "of": {"defect": "Fe vacancy", "charge": 0}, "method": {"name": "r²SCAN supercell, relaxed in a fixed cell", "program": "dft", "known_error": "In 25 pure metals the vacancy's energy was 0.3 eV from the measured one on average and up to 1.1 eV off; no alloy or metallic compound was checked, and of magnetic compounds only two oxides, whose O vacancies were 0.3 and 0.9 eV too high."}, "notes": ["It is in an antiferromagnetic supercell of 72 atoms that repeats every 10.1 Å.", "In the compound the chemical potential of Fe is at most its element's, and wherever it is lower, the vacancy costs less by as much.", "The remaining notes are on the crystal's structure and ground state.", "r²SCAN can give a metal moments that are too large, or that the real one lacks, and can choose the wrong order."], "caution": "The crystal's structure or ground state is in some doubt; see the notes after the results.", "structure": {"cell": {"a": 6.605, "b": 3.663, "c": 7.626}, "sites": [["Sc", "4c", -0.0315, 0.25, 0.177], ["Fe", "4c", 0.3676, 0.25, 0.9407], ["Si", "4c", 0.2305, 0.25, 0.6248]], "relaxed_in": "r²SCAN", "starting_structure": "a calculated one from the Materials Project"}, "values": {"formation_energy_with_its_atom_put_in_its_element_eV": 1.87, "the_same_with_no_atom_moved_eV": 2.05, "element_as": "ferromagnetic bcc Fe (space group Im-3m)", "change_of_net_moment_muB": 2.7}, "ground_state": {"method": "r²SCAN", "program": "dft", "energy_above_hull_meV_per_atom": 0, "magnetic_order": "antiferromagnetic"}, "notes_on_the_results": {"notes": ["A magnetic order or a slight distortion makes its Fe atoms unlike, and this is the cheapest that was calculated.", "Relaxing moves the nearest atoms: 4 Si by between 0.07 Å inwards and 0.20 Å outwards; 2 Fe by 0.08 Å outwards.", "A learned potential (PET-OMat) gave DFT its first guesses, and found no other low minimum by pushing the atoms around this vacancy. Also relaxed: another Fe, 0.01 eV higher (its largest move is Si's 0.21 Å).", "The remaining notes are on the crystal's structure and ground state.", "The crystal's relaxation moved far from the starting structure.", "In its magnetic order, a distortion shifts atoms by up to 0.02 Å, which is averaged out in the structure that is given."]}, "run_times": {"this_property": ["The learned potential PET-OMat, relaxations of a supercell with a vacancy (71 atoms, 2 defect positions): 26 s on 16 vCPUs (Intel Xeon).", "r²SCAN relaxation in a fixed cell, 3 runs (16 k-points, spin-polarised, 5 steps): from 95 s (72 atoms) to 2.1 min (71 atoms) on 16 vCPUs (AMD EPYC), summing to 5.5 min.", "r²SCAN single point, 6 runs (spin-polarised): from 14 s (24 atoms, 48 k-points) to 7.0 min (71 atoms, 126 k-points) on 16 vCPUs, summing to 17 min.", "Together these used 6.2 vCPU-hours.", "Its runs, timed or not, include those on the perfect crystal, but not any shared ones behind its element's energy."]}}